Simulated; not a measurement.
{"formula": "MgTi2O5", "space_group": "P2_1", "property": "effective masses", "method": {"name": "r²SCAN without spin–orbit coupling or phonons, as the bare bands' conductivity masses, averaged over each edge's carriers at 300 K", "program": "The DFT code and BoltzTraP2 26.3.1", "known_error": "We have no test on bands as narrow as its holes', whose masses depend strongly on the functional, and whose real carriers often hop as small polarons, while in our tests the electrons' masses of 12 semiconductors were 8% off HSE06's."}, "notes": ["A carrier's mass is the harmonic mean over directions.", "The distance to the next band is the least at one k-point, among the states within 0.1 eV of the edge.", "Coordinates of k are in the reciprocal axes of the conventional cell.", "The remaining notes are on the crystal's structure and ground state.", "In a wide-gap oxide of Ti, V, Nb, Ta, Mo or W, the gap in r²SCAN is typically 0 to 15% below the measured edge of absorption, by our tests."], "structure": {"cell": {"a": 5.215, "b": 9.976, "c": 10.534, "beta": 96.55}, "sites": [["Mg", "2a", 0.0117, 0.0009, 0.3967], ["Mg", "2a", 0.2316, 0.817, 0.9525], ["Mg", "2a", 0.3398, 1, 0.7331], ["Ti", "2a", 0.1024, 0.3174, 0.3765], ["Ti", "2a", 0.1094, 0.6823, 0.3776], ["Ti", "2a", 0.2237, 0.1882, 0.9571], ["Ti", "2a", 0.3194, 0.4984, 0.9359], ["Ti", "2a", 0.4449, 0.3125, 0.711], ["Ti", "2a", 0.4452, 0.6927, 0.7101], ["O", "2a", 0.0289, 0.0034, 0.5911], ["O", "2a", 0.0713, 0.6267, 0.9827], ["O", "2a", 0.0979, 0.3662, 0.9835], ["O", "2a", 0.1387, 0.1807, 0.7741], ["O", "2a", 0.1482, 0.8183, 0.7633], ["O", "2a", 0.1795, 0.3147, 0.5664], ["O", "2a", 0.1919, 0.6857, 0.5622], ["O", "2a", 0.2603, 0.1397, 0.3515], ["O", "2a", 0.2624, 0.8644, 0.3486], ["O", "2a", 0.2878, 0.5032, 0.7497], ["O", "2a", 0.4044, 0.3659, 0.3159], ["O", "2a", 0.4051, 0.0079, 0.9306], ["O", "2a", 0.4137, 0.6377, 0.3186], ["O", "2a", 0.4787, 0.1816, 0.1059], ["O", "2a", 0.4902, 0.8202, 0.1088]], "relaxed_in": "r²SCAN", "starting_structure": "a calculated one from the Materials Project"}, "values": {"electron_mass_mₑ": 2.8, "electron_masses_by_direction_mₑ": {"at 20° from the normal to the ab plane": 1.1, "along b": 7.3, "at 20° from a": 28}, "electron_density_of_states_mass_mₑ": 5.7, "effective_density_of_conduction_states_at_300_K_per_cm3": 3.4e+20, "conduction_bottom_at": "zone-boundary point k = (0.5, 0, −0.5)", "distance_to_the_next_conduction_band_eV": 0.0, "hole_mass_mₑ": 3.1, "hole_masses_by_direction_mₑ": {"along b": 1.4, "at 3° from the normal to the bc plane": 5.6, "at 3° from c": 18}, "hole_density_of_states_mass_mₑ": 3.5, "effective_density_of_valence_states_at_300_K_per_cm3": 1.6e+20, "valence_top_at": "Γ", "distance_to_the_next_valence_band_eV": 0.02}, "ground_state": {"method": "r²SCAN", "program": "dft", "energy_above_hull_meV_per_atom": 0, "magnetic_order": "none"}, "run_times": {"this_property": ["r²SCAN single point with band energies, 6 runs (48 atoms, 20 k-points): from 14 s (bands at 1 k-point) to 3.5 min (bands at 320 k-points) on 16 vCPUs (AMD EPYC), summing to 12 min.", "BoltzTraP2, band interpolation and Boltzmann transport (48 atoms, 17 bands, 493 irreducible k-points): 7 s on 4 vCPUs (Intel Xeon).", "Together these used 3.2 vCPU-hours."]}}